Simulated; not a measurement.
{"formula": "C14H18O2", "space_group": "P-1", "property": "Bader charges", "method": {"name": "r²SCAN+rVV10, with Bader's analysis of the density", "program": "our DFT code", "known_error": "In our tests on over 100 crystals, our DFT code's and VASP's mean charges of an element differed by 0.01 e in the median, and by about 0.3 e at most, in perchlorates, where our DFT code's match a calculation with all the electrons."}, "notes": ["Sites are numbered by element in the order of the structure's list, and are given only where an element's atoms differ by 0.05 e or more.", "A Bader charge is not an oxidation state: in a salt it's usually smaller, and in an alloy it also counts how the atoms share the space.", "Our own script averages the atoms' charges, and gives any maximum of the density on a bond between two like atoms of a non-metal or metalloid to those atoms.", "The remaining notes are on the crystal's structure and ground state.", "In a crystal of molecules, the gap in r²SCAN+rVV10 was typically 35 to 45% narrower than by G₀W₀ in our tests."], "values": {"mean_charges_e": {"C": 0.09, "H": 0.06, "O": -1.2}, "charges_of_unlike_sites_e": {"C1": -0.07, "C2": 0.53, "C3": 0.0, "C4": 0.01, "C5": 0.01, "C6": -0.06, "C7": 0.03, "C8": 0.02, "C9": 0.02, "C10": -0.09, "C11": -0.05, "C12": -0.02, "C13": -0.04, "C14": 1.0, "H1": 0.02, "H2": 0.01, "H3": 0.01, "H4": 0.03, "H5": 0.01, "H6": 0.04, "H7": 0.01, "H8": 0.02, "H9": 0.03, "H10": 0.05, "H11": 0.01, "H12": 0.6, "H13": 0.06, "H14": 0.02, "H15": 0.06, "H16": 0.05, "H17": 0.03, "H18": 0.06, "O1": -1.17, "O2": -1.22}, "mean_basin_volumes_Å3": {"C": 8.4, "H": 6.1, "O": 16.8}}, "structure": {"cell": {"a": 7.974, "b": 8.258, "c": 8.27, "alpha": 98.7, "beta": 100.72, "gamma": 90.77}, "sites": [["C", "2i", 0.0275, 0.2688, 0.0517], ["C", "2i", 0.0552, 0.8447, 0.2558], ["C", "2i", 0.0753, 0.7086, 0.1141], ["C", "2i", 0.092, 0.2957, 0.5475], ["C", "2i", 0.1045, 0.1717, 0.6696], ["C", "2i", 0.1734, 0.1911, 0.0792], ["C", "2i", 0.2687, 0.3831, 0.5659], ["C", "2i", 0.2701, 0.2111, 0.8067], ["C", "2i", 0.2756, 0.118, 0.9531], ["C", "2i", 0.305, 0.3944, 0.8593], ["C", "2i", 0.308, 0.4838, 0.7377], ["C", "2i", 0.3499, 0.6629, 0.7607], ["C", "2i", 0.4044, 0.2534, 0.5616], ["C", "2i", 0.4122, 0.1659, 0.7104], ["H", "2i", 0.0266, 0.6819, 0.8405], ["H", "2i", -0.0021, 0.3868, 0.572], ["H", "2i", 0.0496, 0.96, 0.2046], ["H", "2i", 0.0481, 0.5876, 0.1451], ["H", "2i", 0.0494, 0.2324, 0.4199], ["H", "2i", 0.1206, 0.0504, 0.6007], ["H", "2i", 0.2106, 0.7102, 0.1047], ["H", "2i", 0.2282, 0.1807, 0.2076], ["H", "2i", 0.2343, -0.0107, 0.9064], ["H", "2i", 0.259, 0.7254, 0.6773], ["H", "2i", 0.2692, 0.4586, 0.468], ["H", "2i", 0.2973, 0.8891, 0.348], ["H", "2i", 0.3328, 0.4449, 0.9909], ["H", "2i", 0.355, 0.7206, 0.8894], ["H", "2i", 0.3778, 0.16, 0.4499], ["H", "2i", 0.4081, 0.1129, 1.0157], ["H", "2i", 0.4751, 0.6851, 0.7295], ["H", "2i", 0.4688, 0.6921, 0.4342], ["O", "2i", 0.1979, 0.8552, 0.3904], ["O", "2i", 0.4765, 0.9292, 0.2508]], "relaxed_in": "r²SCAN+rVV10", "starting_structure": "a measured one from the Crystallography Open Database"}, "ground_state": {"method": "r²SCAN+rVV10", "program": "our DFT code", "energy_above_hull_meV_per_atom": 159, "magnetic_order": "none"}, "notes_on_the_results": {"notes": ["The remaining notes are on the crystal's structure and ground state.", "Its volume ends 8% smaller than in the measured structure from which it began. The calculation leaves out thermal and zero-point expansion."]}, "run_times": {"this_property": ["Our DFT code, r²SCAN+rVV10 single point with Bader charges (68 atoms, 90 k-points): 53 s on 16 vCPUs (Intel Xeon)."]}}